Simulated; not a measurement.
{"formula": "BaRuO3", "space_group": "R-3m", "property": "Bader charges", "method": {"name": "r²SCAN, with Bader's analysis of the density", "program": "our DFT code", "known_error": "In our tests on over 100 crystals, our DFT code's and VASP's mean charges of an element differed by 0.01 e in the median, and by about 0.3 e at most, in perchlorates, where our DFT code's match a calculation with all the electrons."}, "notes": ["Sites are numbered by element in the order of the structure's list, and are given only where an element's atoms differ by 0.05 e or more.", "A Bader charge is not an oxidation state: in a salt it's usually smaller, and in an alloy it also counts how the atoms share the space.", "Our own script averages the atoms' charges, and gives any maximum of the density on a bond between two like atoms of a non-metal or metalloid to those atoms.", "The remaining notes are on the crystal's structure and ground state.", "A real form can lie above another if it is made at high pressure or temperature. DFT can also misrank two forms, as r²SCAN puts rutile above anatase, and hcp Co above bcc.", "r²SCAN can choose the wrong magnetic order, or give one to a crystal that really has none."], "caution": "The crystal's structure or ground state is in some doubt; see the notes after the results.", "structure": {"cell": {"a": 5.755, "c": 21.702}, "sites": [["Ba", "3a", 0, 0, 0], ["Ba", "6c", 0, 0, 0.2191], ["Ru", "3b", 0, 0, 0.5], ["Ru", "6c", 0, 0, 0.3837], ["O", "9e", 0.5, 0, 0], ["O", "18h", 0.1554, 0.8446, 0.5598]], "relaxed_in": "r²SCAN", "starting_structure": "a calculated one from the Materials Project"}, "values": {"mean_charges_e": {"Ba": 1.63, "Ru": 1.72, "O": -1.12}, "charges_of_unlike_sites_e": {"Ru1": 1.51, "Ru2": 1.82, "O1": -1.16, "O2": -1.1}, "mean_basin_volumes_Å3": {"Ba": 22.2, "Ru": 10.3, "O": 12.2}}, "ground_state": {"method": "r²SCAN", "program": "our DFT code", "energy_above_hull_meV_per_atom": 6, "magnetic_order": "antiferromagnetic"}, "notes_on_the_results": {"notes": ["The remaining notes are on the crystal's structure and ground state.", "The crystal lies 6 meV per atom above another structure of this formula, one from the Materials Project in space group P6_3/mmc.", "Without a U, the gap in r²SCAN of a compound with moments on an open d shell can be several times too narrow.", "The ground state leaves out spin–orbit coupling, which is strong on Ru, and can change or remove the moments, and with them the order and any gap."]}, "run_times": {"this_property": ["Our DFT code, r²SCAN single point with Bader charges (15 atoms, 196 k-points, spin-polarised): 64 s on 4 vCPUs (AMD EPYC)."]}}